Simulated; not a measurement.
{"material": "amorphous SiO₂/largely crystalline HfO₂ with an oxide layer of 50% Ag and 50% Tl", "family": "dipole layers between amorphous silica and largely crystalline hafnia", "design": {"dopant": "Ag", "codopant": "Tl", "share": 50}, "added_cations_1e14_per_cm2": {"Ag": 3.63, "Tl": 3.63}, "method": "Learned potentials made this structure. NEP89 quenched the two films, and PET-MAD relaxed them, and then, with every mass set to 25 u, melted the middle of the stack at 5000 K, held it at 3200 K for 4.5 ps, cooled it to 1400 K in 9 ps and then to 100 K, and relaxed it. r²SCAN at 500 eV (PAW, Γ point, dipole correction) then relaxed it for up to 12 steps, towards 0.12 eV/Å. Atoms tagged 0 stayed where the potentials put them, and those tagged 2 moved as one body. The undoped stacks' and crystalline oxides' values were calculated beforehand in the DFT code, with the same PAW files. A threshold shift is the vacuum step of a blank, which is the same stack with a layer of HfO₂, less this stack's.", "check_against_measurements": "This method missed its check: for six elements, differences between mean shifts were 0.32 V off, where 0.25 was allowed and predicting no change gives 0.44. That supports a large change's direction, and not its size. The other quantities are unchecked. No measured shift was compared for Ag. No measured shift was compared for Tl.", "limits": "There is no silicon channel, gate metal or fixed charge, and the layer was put at the interface by hand. The potentials have no explicit long-range electrostatics. PET-MAD's energies favour large dipoles more than r²SCAN's do, so it probably exaggerates differences between layers. The slab's free faces can set its gap. The melt's height is fixed by an assumed volume for each oxide, which the added thickness mostly repeats.", "note": "This is one small glass. Its step scatters from glass to glass by 0.6 to 1.2 V, depending on the layer, so only the mean of many is a prediction. A state's shares are as the DFT code divides it among the atoms, and another division would give other shares.", "zero_of_the_shifts": "The blank only adds HfO₂ to HfO₂, which should shift nothing, yet its vacuum step lies 0.26 ± 0.05 V from that of the stack with no layer, for an unknown cause. So the zero of these shifts is unsure by about that much, and those from the blank were mostly more negative than the measured ones.", "threshold_shift_of_all_cells_V": {"mean": -0.949, "standard_error": 0.081, "cells": 123, "mean_from_the_stack_with_no_layer": -0.672}, "r2SCAN": {"vacuum_step_hafnia_less_silica_eV": 0.006, "slab_gap_eV": 2.713, "highest_filled_state_shares": {"O": 0.4, "Si": 0.01, "Hf": 0.03, "Tl": 0.12, "Ag": 0.44}, "lowest_empty_state_shares": {"O": 0.41, "Si": 0.03, "Hf": 0.06, "Tl": 0.19, "Ag": 0.31}, "threshold_shift_V": -1.701, "largest_force_left_eV_per_angstrom": 0.114, "dopants": {"Ag": {"effective_coordination_number": 2.62, "oxygen_bond_angstrom": 2.282, "share_of_its_oxygens_on_Si": 0.44, "share_of_its_oxygens_on_Hf": 0.67}, "Tl": {"effective_coordination_number": 3.59, "oxygen_bond_angstrom": 2.603, "share_of_its_oxygens_on_Si": 0.38, "share_of_its_oxygens_on_Hf": 0.77}}, "Si_O_Si_bridges": 46, "oxygens_on_one_Si": 4, "O_O_bonds": 0}, "structure_from_the_learned_potentials": {"cell_angstrom": [10.5, 10.5, 29.0], "elements": "O O O O O Si Si O O O O O O O Si O O Si O O O Si Si Si Si O O Si O O O Si O Si O O O O O O O Si O O O Si O Si O O Si Si O O Si O Si O O Si Si O O O Si O Si O O Si O Si O O O O Hf Hf O Hf Hf O O O O O O O O Hf O O Hf Hf O Hf O Hf Hf O O O Hf O Hf Hf O Hf O Hf O O O O Hf O Hf Hf O Hf O Hf O Hf O O O O O O O O O O O O O O O Hf Hf Hf O O Tl Ag Ag O O O Tl O Tl Tl Ag Ag", "tags": "000100001100000111100001011101001111100100100110101111101101001110011110211212212211111222212122211111211222112122121222111211122212112221212112111111111111", "positions_angstrom": [[8.595, 2.858, 5.36], [7.49, 2.323, 7.671], [4.572, 2.184, 7.955], [4.13, 6.554, 12.432], [8.938, 7.068, 8.612], [7.246, 3.088, 6.262], [4.482, 1.883, 6.366], [7.182, 4.684, 6.544], [8.21, 1.138, 13.693], [3.3, 0.666, 9.83], [0.291, 10.341, 8.025], [3.583, 8.041, 5.908], [9.866, 8.601, 6.319], [5.073, 6.066, 6.473], [10.054, 2.414, 5.962], [9.935, 4.679, 11.708], [1.822, 5.389, 12.22], [4.658, 1.473, 9.355], [5.028, 2.389, 10.626], [5.875, 2.416, 5.682], [7.478, 7.368, 6.51], [3.532, 6.531, 6.512], [8.811, 2.454, 8.592], [4.609, 7.789, 13.465], [6.568, 6.095, 7.047], [8.803, 3.778, 9.481], [3.515, 9.086, 13.54], [4.482, 2.321, 12.162], [2.935, 6.519, 8.033], [3.422, 5.057, 10.176], [10.207, 0.818, 5.625], [3.209, 9.513, 6.496], [3.881, 3.814, 12.476], [0.078, 8.982, 11.813], [1.616, 9.602, 11.84], [3.398, 1.149, 12.584], [8.988, 1.152, 9.52], [2.65, 5.409, 5.699], [6.499, 6.269, 8.668], [5.468, 0.089, 8.972], [4.184, 0.282, 6.121], [2.167, 3.931, 6.24], [0.97, 5.716, 9.745], [8.343, 9.506, 8.137], [10.048, 2.59, 7.573], [7.654, 6.806, 9.675], [5.815, 2.035, 13.053], [9.527, 10.202, 9.035], [7.778, 5.656, 10.837], [0.786, 3.398, 5.536], [3.392, 5.264, 11.806], [2.498, 10.264, 13.035], [9.94, 9.428, 10.384], [4.668, 8.911, 10.586], [0.539, 5.829, 11.315], [2.064, 4.099, 7.874], [4.057, 9.777, 9.357], [1.469, 0.435, 14.132], [1.741, 9.798, 5.901], [8.537, 4.212, 10.999], [8.673, 8.107, 7.343], [3.147, 9.31, 8.098], [0.094, 7.323, 11.734], [5.071, 7.274, 14.873], [6.197, 9.13, 11.275], [3.262, 2.797, 5.835], [2.335, 5.307, 8.945], [5.922, 8.504, 12.743], [6.836, 0.161, 11.539], [7.281, 1.506, 12.443], [9.829, 9.491, 13.134], [0.245, 10.005, 6.435], [3.892, 2.657, 23.573], [8.209, 2.669, 19.6], [5.689, 2.565, 19.987], [1.451, 2.656, 23.634], [7.27, 0.905, 19.612], [2.6, 4.406, 23.208], [9.1, 7.906, 21.619], [9.746, 2.539, 18.118], [0.012, 6.155, 22.109], [9.141, 9.661, 23.569], [6.377, 6.122, 20.041], [8.369, 4.611, 18.106], [0.683, 0.983, 17.981], [2.8, 5.934, 18.753], [6.003, 8.062, 17.979], [9.14, 2.66, 23.572], [6.699, 2.658, 23.626], [2.599, 0.906, 23.207], [6.38, 0.908, 21.808], [3.417, 8.807, 17.104], [7.846, 4.407, 23.2], [6.889, 4.264, 19.487], [1.451, 9.654, 23.632], [0.014, 2.658, 22.103], [9.103, 0.914, 21.616], [9.895, 0.473, 14.709], [1.72, 1.004, 19.678], [5.588, 4.155, 17.954], [0.574, 7.801, 17.681], [0.381, 2.643, 19.965], [2.599, 7.904, 23.209], [2.822, 2.918, 19.246], [9.802, 6.084, 17.988], [5.262, 6.158, 22.099], [6.376, 4.408, 21.809], [7.847, 7.907, 23.201], [8.645, 7.674, 18.386], [9.773, 9.55, 18.278], [3.852, 0.908, 21.622], [7.861, 2.909, 11.737], [6.7, 6.158, 23.625], [3.893, 9.66, 23.579], [7.066, 7.98, 19.649], [3.851, 7.912, 21.622], [1.637, 4.569, 19.582], [7.849, 0.908, 23.199], [1.128, 0.907, 21.818], [0.015, 9.655, 22.102], [0.556, 4.29, 17.871], [4.477, 2.42, 18.251], [8.242, 9.654, 19.766], [5.262, 2.658, 22.1], [0.125, 5.912, 19.925], [7.222, 8.183, 10.437], [8.646, 0.81, 18.066], [1.126, 4.408, 21.822], [1.453, 6.155, 23.64], [3.895, 6.158, 23.576], [5.678, 9.623, 20.018], [6.7, 9.658, 23.627], [2.29, 6.075, 15.675], [9.872, 2.178, 15.959], [9.097, 4.414, 21.617], [3.849, 4.412, 21.619], [9.141, 6.157, 23.581], [9.499, 5.942, 15.97], [1.128, 7.902, 21.82], [4.807, 9.658, 18.184], [5.261, 9.659, 22.103], [2.383, 7.175, 17.276], [9.598, 9.729, 16.131], [6.378, 7.909, 21.81], [0.495, 4.775, 14.897], [1.812, 1.976, 16.289], [1.823, 2.827, 13.68], [5.933, 0.855, 17.95], [4.045, 2.301, 16.276], [3.449, 0.531, 18.795], [8.133, 7.831, 14.924], [0.499, 9.848, 19.912], [5.403, 0.441, 15.182], [7.624, 4.157, 15.659], [3.409, 4.289, 15.824], [5.379, 6.115, 16.707]]}, "structure_after_r2SCAN": {"cell_angstrom": [10.5, 10.5, 29.0], "elements": "O O O O O Si Si O O O O O O O Si O O Si O O O Si Si Si Si O O Si O O O Si O Si O O O O O O O Si O O O Si O Si O O Si Si O O Si O Si O O Si Si O O O Si O Si O O Si O Si O O O O Hf Hf O Hf Hf O O O O O O O O Hf O O Hf Hf O Hf O Hf Hf O O O Hf O Hf Hf O Hf O Hf O O O O Hf O Hf Hf O Hf O Hf O Hf O O O O O O O O O O O O O O O Hf Hf Hf O O Tl Ag Ag O O O Tl O Tl Tl Ag Ag", "tags": "000100001100000111100001011101001111100100100110101111101101001110011110211212212211111222212122211111211222112122121222111211122212112221212112111111111111", "positions_angstrom": [[8.595, 2.858, 5.36], [7.49, 2.323, 7.671], [4.572, 2.184, 7.955], [4.256, 6.39, 12.316], [8.938, 7.068, 8.612], [7.246, 3.088, 6.262], [4.482, 1.883, 6.366], [7.182, 4.684, 6.544], [8.239, 1.026, 13.566], [3.306, 0.644, 9.815], [0.291, 10.341, 8.025], [3.583, 8.041, 5.908], [9.866, 8.601, 6.319], [5.073, 6.066, 6.473], [10.054, 2.414, 5.962], [9.957, 4.624, 11.668], [1.85, 5.396, 12.175], [4.664, 1.448, 9.339], [5.055, 2.331, 10.615], [5.875, 2.416, 5.682], [7.478, 7.368, 6.51], [3.532, 6.531, 6.512], [8.811, 2.454, 8.592], [4.686, 7.607, 13.376], [6.568, 6.095, 7.047], [8.792, 3.79, 9.452], [3.558, 8.857, 13.443], [4.487, 2.201, 12.151], [2.935, 6.519, 8.033], [3.41, 4.961, 10.139], [10.207, 0.818, 5.625], [3.209, 9.513, 6.496], [3.826, 3.672, 12.428], [0.111, 8.897, 11.727], [1.674, 9.444, 11.734], [3.463, 0.953, 12.523], [8.997, 1.154, 9.524], [2.65, 5.409, 5.699], [6.499, 6.269, 8.668], [5.461, 0.066, 8.93], [4.184, 0.282, 6.121], [2.167, 3.931, 6.24], [0.963, 5.702, 9.713], [8.343, 9.506, 8.137], [10.048, 2.59, 7.573], [7.666, 6.786, 9.669], [5.846, 1.97, 13.009], [9.527, 10.202, 9.035], [7.792, 5.642, 10.833], [0.786, 3.398, 5.536], [3.402, 5.14, 11.774], [2.577, 10.047, 12.949], [9.969, 9.38, 10.322], [4.678, 8.866, 10.548], [0.553, 5.782, 11.289], [2.064, 4.099, 7.874], [4.065, 9.758, 9.348], [1.521, 0.135, 14.058], [1.741, 9.798, 5.901], [8.543, 4.193, 10.983], [8.673, 8.107, 7.343], [3.147, 9.31, 8.098], [0.048, 7.255, 11.671], [5.154, 7.072, 14.768], [6.205, 9.082, 11.238], [3.262, 2.797, 5.835], [2.335, 5.307, 8.945], [5.968, 8.404, 12.679], [6.81, 0.118, 11.462], [7.29, 1.455, 12.362], [9.829, 9.43, 12.996], [0.245, 10.005, 6.435], [4.021, 2.262, 23.207], [8.336, 2.29, 19.334], [5.826, 2.181, 19.638], [1.58, 2.261, 23.268], [7.438, 0.512, 19.325], [2.729, 4.01, 22.842], [9.229, 7.51, 21.253], [9.846, 2.243, 17.835], [0.14, 5.76, 21.743], [9.27, 9.265, 23.204], [6.462, 5.729, 19.675], [8.558, 4.199, 17.823], [0.888, 0.726, 17.556], [2.965, 5.587, 18.414], [6.154, 7.708, 17.585], [9.269, 2.264, 23.206], [6.828, 2.262, 23.261], [2.728, 0.51, 22.841], [6.509, 0.513, 21.442], [3.488, 8.482, 16.809], [7.975, 4.012, 22.835], [7.04, 3.876, 19.182], [1.579, 9.258, 23.266], [0.142, 2.262, 21.737], [9.232, 0.518, 21.25], [9.921, 0.277, 14.604], [1.864, 0.664, 19.278], [5.792, 3.776, 17.616], [0.698, 7.409, 17.344], [0.548, 2.284, 19.623], [2.728, 7.509, 22.843], [2.993, 2.57, 18.858], [9.96, 5.703, 17.682], [5.39, 5.762, 21.733], [6.505, 4.013, 21.444], [7.976, 7.511, 22.835], [8.75, 7.25, 18.066], [9.867, 9.106, 18.0], [3.981, 0.513, 21.256], [7.864, 2.88, 11.687], [6.829, 5.763, 23.259], [4.022, 9.265, 23.213], [7.148, 7.58, 19.291], [3.98, 7.516, 21.256], [1.826, 4.201, 19.237], [7.978, 0.513, 22.833], [1.257, 0.511, 21.452], [0.144, 9.26, 21.737], [0.736, 3.947, 17.516], [4.675, 2.05, 17.901], [8.342, 9.22, 19.467], [5.391, 2.262, 21.734], [0.29, 5.533, 19.582], [7.246, 8.172, 10.393], [8.882, 0.43, 17.893], [1.255, 4.013, 21.456], [1.581, 5.76, 23.274], [4.024, 5.762, 23.21], [5.764, 9.214, 19.654], [6.829, 9.263, 23.261], [2.428, 5.683, 15.349], [9.687, 1.959, 15.768], [9.226, 4.018, 21.251], [3.977, 4.016, 21.253], [9.27, 5.761, 23.215], [9.62, 5.612, 15.655], [1.257, 7.506, 21.454], [4.957, 9.293, 17.809], [5.39, 9.263, 21.738], [2.523, 6.813, 16.936], [9.609, 9.414, 15.896], [6.506, 7.513, 21.444], [0.586, 4.39, 14.716], [2.382, 1.21, 16.032], [1.666, 2.425, 13.494], [6.133, 0.476, 17.617], [4.435, 1.97, 15.881], [3.623, 0.189, 18.43], [8.185, 7.506, 14.787], [0.65, 9.493, 19.518], [5.854, 0.111, 14.976], [7.714, 3.761, 15.334], [3.555, 3.886, 15.511], [5.538, 5.687, 16.411]]}, "run_times": ["melt and quench of 2 cells with the learned potential PET-MAD, 64 runs (156 atoms): 1,989 to 6,281 s each on 4 vCPUs (AMD EPYC, Intel Xeon).", "r²SCAN relaxation, 124 runs (156 atoms): 122 to 889 s each on 16 vCPUs (AMD EPYC, Intel Xeon).", "HSE06 single point, 4 runs (156 atoms): 450 to 810 s each on 16 vCPUs (AMD EPYC, Intel Xeon)."]}